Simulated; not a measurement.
{"film": "amorphous In–Ga–Zn oxide (In:Ga:Zn = 2:1:1)", "defect": "one H in an oxygen vacancy", "method": "Plane-wave PAW DFT in VASP 6.6.1, with the potentials In_d, Ga_d_GW, Zn, O and H, at 450 eV, in a periodic amorphous cell of about 72 metal atoms, made self-consistent at the one k-point (¼, ¼, ¼). Each run begins with a rough one in PBEsol, which in a charged cell gives a BRMIX warning, as it starts from neutral atoms. Every run is a single point at a structure that r²SCAN relaxed in our DFT code, in a cell that a learned potential had quenched. A defect's structure is a minimum from a search about one site. It needn't be the lowest there, nor its charge the stable one. The cell has one defect for about 100 O, and a uniform background cancels any charge. Its O are matched to the perfect film's by the least movement, which also names any vacant site, and a distance from the defect is from the nearest of that site and its H. r²SCAN and LAK are meta-GGAs, and HSE06 is a screened hybrid. A shift is a core electron's binding energy, as XPS sees it, less its element's mean in the perfect cell. An initial-state shift has no hole, and is that of the depth of r²SCAN's 1s level, for the metals too. A shift with the hole comes from the cost in total energy of taking an electron from one atom's O 1s, In 3d, Ga 2p or Zn 2p shell and out of the cell, while the valence electrons relax, without spin, and the atoms and the other core electrons are held. That cost less the 1s level's depth is set against its mean over eight O, or two atoms of that metal, drawn at random from the perfect cell, and the difference is added to the initial-state shift. A defect's cell is aligned with the perfect one on the levels of the half of the atoms that lie furthest from the defect. The atoms described are any hydroxyl's O, the nearest metal to any H on metal and, where electrons are trapped, the nearby metal or pair of metals whose spheres gain most s electrons in r²SCAN. Beside an H, those must also match the metals that hold the electrons in our DFT code. If that leaves no O or no metal, the most changed one is added, which is that within 4 Å whose 1s level the defect moves most, up or down. In, Ga and Zn count as bonded to O within 2.65, 2.35 and 2.5 Å, and to H within 2.45, 2.2 and 2.25, and H to O within 1.3.", "film's_making": "The film is modelled by 8 cubic, periodic and stoichiometric cells of 171 atoms, with no surface and no hydrogen of their own. A learned potential cooled each from a melt, at 10 K/ps from 1,900 to 700 K, at no pressure. r²SCAN relaxed the cells to zero pressure, though a cube keeps a shear stress of about 1 GPa, and aged them: it put a vacancy (neutral, and +2) or a proton at each O, or a hydride beside each metal atom, relaxed, undid that and relaxed again, and kept any form that was over 0.04 eV lower with no O–O or metal–metal bond. A wider search can still find lower ones. A sputtered or ALD film isn't made so, and its structure may differ.", "known_errors": "An initial-state shift can have the wrong sign beside a defect: in our first 450 or so defects, r²SCAN's hole added 0.4 to 1.0 eV at a hydroxyl, and took 0.3 to 1.0 eV from a metal with trapped electrons, 0.2 ± 0.1 from a hydride's metal and 0.1 ± 0.2 from an O beside a vacancy. Beside a charged defect that was alone, with no free carriers, the shifts would be roughly 0.2 eV higher for each positive charge and lower for each negative one, which can be 100% of them, and that isn't added. The few drawn atoms leave the zero of the shifts with a hole unsure by about 0.04 eV, or 8% of a shift of 0.5 eV. In five defects' cells, a cutoff of 600 eV or four k-points moved r²SCAN's shifts by at most 0.01 eV, or 2% of their mean size. Between gases, such shifts were within about 5% of those of PySCF with all electrons, though each metal had only two or three gases. No larger cell was tried, and no second code has repeated a film.", "lab_check": "Against hydroxyls' measured O 1s shifts in eight crystalline hydroxides and oxyhydroxides, r²SCAN's were 14% (0.16 eV) off on average, mostly too small, which passes our bar of 25%. LAK's and HSE06's were 12% off. In amorphous InGaZnO₄, ZnGa₂O₄ and ZnAl₂O₄, seven separations of O 1s from a metal's line, less the same in that metal's own oxide, were 92% (0.23 eV) off in r²SCAN, which misses that bar, though the sources themselves scatter by 0.1 to 0.3 eV. The shifts of metal–metal bonds in GaSe and InSe had the right sign and were 33% too small, but are too few for a test. No shift at a vacancy or a hydride was checked.", "series": "XPS shifts: single H atoms in oxygen vacancies in amorphous In–Ga–Zn oxide (In:Ga:Zn = 2:1:1)", "cell": {"name": "cell 4, site 151", "atoms_with_no_defect": "In36 Ga18 Zn18 O99", "side_Å": 13.0, "film's_density_g/cm³": 6.1}, "charge": "−1", "hydrogen_is": "H on metal", "metals_about_the_vacant_site_in_the_perfect_film": "Ga2Zn", "atoms_within_4_Å_of_the_defect_or_described_below,_by_their_numbers_in_this_cell,_xyz_in_Å": "the vacant site: 1.34 1.05 1.25; H 170: 0.00 0.00 0.00; Ga 47: 2.52 1.82 1.98; Zn 58: -0.13 1.60 0.12; Ga 40: 0.95 -0.17 2.70; Zn 64: -1.84 -0.52 0.92; In 6: 0.45 -0.34 -2.19; O 145: 2.03 -1.35 1.47; O 161: 1.35 -1.87 -1.03; O 160: 3.86 0.67 0.93; O 156: -0.48 1.64 -1.97; O 150: -1.66 1.41 1.49; O 113: -1.46 -2.22 -0.24; Ga 39: 2.81 -0.74 -0.16; O 95: -0.55 -1.26 2.40; O 112: 0.17 3.49 0.42; O 102: 2.37 0.47 -1.55; O 73: 0.13 1.20 3.92; In 3: 0.37 -2.89 0.59; O 139: 1.63 3.62 2.83; O 154: 3.38 3.37 0.93; O 164: -3.06 -0.05 -0.86; O 153: 3.37 1.75 3.77; Zn 69: 1.94 3.98 -0.29; Ga 51: -1.41 1.99 3.24; O 81: -1.35 -1.05 -3.13; In 12: -2.64 1.49 -2.23; O 92: 1.75 -1.20 4.27; In 31: -2.72 -2.02 -1.93", "about_this_form": ["In r²SCAN this form's highest filled level lies over the conduction edge or within 0.3 eV of it, so in a larger cell the band may take its electrons.", "Its H is bonded as at charge +1, and metals nearby trap the two further electrons. Except in Ga-rich films with no In, such forms nearly always lie over their site's form at +1 in HSE06, even with the Fermi level at the conduction edge."], "atoms": [{"line": "O 1s of atom 145", "is": "the most changed O within 4 Å", "neighbours_(and_how_many_O_each_metal_has)": "Ga at 1.91 Å (5 O), Ga at 2.02 Å (4 O), In at 2.12 Å (6 O), In at 2.43 Å (7 O)", "from_the_defect_Å": 2.51, "in_the_perfect_film": "Ga at 1.89 Å (5 O), Ga at 1.94 Å (5 O), In at 2.05 Å (6 O)", "moved_from_there_Å": 0.68, "initial-state_shift_in_r²SCAN_eV": 0.17, "of_which_the_change_from_the_perfect_film_eV": 0.44, "shift_with_the_hole_eV": {"r²SCAN": 0.08, "LAK": 0.06, "HSE06": 0.06}}, {"line": "Zn 2p of atom 58", "is": "the nearest metal to an H on metal", "neighbours": "O at 1.94, 2.06 and 2.13 Å; H at 1.61 Å; nearest metal Zn at 2.83 Å", "from_the_defect_Å": 1.61, "in_the_perfect_film": "O at 1.92, 1.95, 2.00 and 2.04 Å; nearest metal Ga at 3.03 Å", "moved_from_there_Å": 0.08, "initial-state_shift_in_r²SCAN_eV": 0.94, "of_which_the_change_from_the_perfect_film_eV": 0.78, "shift_with_the_hole_eV": {"r²SCAN": 0.42, "LAK": 0.44, "HSE06": 0.39}}, {"line": "Ga 2p of atom 47", "is": "a metal with a share of the trapped electrons", "neighbours": "O at 1.99, 2.05, 2.06 and 2.18 Å; nearest metal Ga at 2.64 Å", "from_the_defect_Å": 1.58, "in_the_perfect_film": "O at 1.86, 1.93, 1.95, 1.99 and 2.03 Å; nearest metal Ga at 2.88 Å", "moved_from_there_Å": 0.38, "s_electrons_gained_in_r²SCAN": 0.14, "initial-state_shift_in_r²SCAN_eV": 0.36, "of_which_the_change_from_the_perfect_film_eV": 0.1, "shift_with_the_hole_eV": {"r²SCAN": -0.23, "LAK": -0.22, "HSE06": -0.27}}, {"line": "Ga 2p of atom 40", "is": "a metal with a share of the trapped electrons", "neighbours": "O at 1.88, 2.01, 2.02 and 2.04 Å; nearest metal Ga at 2.64 Å", "from_the_defect_Å": 1.94, "in_the_perfect_film": "O at 1.85, 1.89, 1.92, 1.95 and 2.28 Å; nearest metal Zn at 3.05 Å", "moved_from_there_Å": 0.11, "s_electrons_gained_in_r²SCAN": 0.06, "initial-state_shift_in_r²SCAN_eV": 0.33, "of_which_the_change_from_the_perfect_film_eV": 0.1, "shift_with_the_hole_eV": {"r²SCAN": -0.25, "LAK": -0.26, "HSE06": -0.29}}], "other_atoms_within_4_Å": {"columns": "the atom (and its neighbours), its distance from the defect in Å, its initial-state shift in r²SCAN, and the change in that from the perfect film, in eV", "rows": ["Zn 64 (5 O and 1 H, was 5 O) 2.12 -0.01 -0.16", "In 6 (5 O and 1 H, was 6 O) 2.26 0.44 0.19", "O 161 (In2GaZn, was In2Ga) 2.52 -0.45 0.18", "O 160 (In2Ga2) 2.57 0.33 0.07", "O 156 (In2Zn2) 2.61 0.04 -0.18", "O 150 (GaZn3) 2.64 0.26 -0.27", "O 113 (In2Zn2) 2.67 -0.10 0.17", "Ga 39 (5 O) 2.72 0.01 0.46", "O 95 (In2GaZn) 2.77 -0.06 -0.18", "O 112 (Ga2Zn2) 2.83 0.64 0.23", "O 102 (InGa2) 2.87 0.16 0.32", "O 73 (InGa2Zn) 2.93 0.39 -0.22", "In 3 (7 O, was 6 O) 2.98 0.14 0.44", "O 139 (InGa3) 3.03 -0.08 -0.11", "O 154 (InGa2Zn) 3.10 0.74 -0.01", "O 164 (In3Zn) 3.18 0.14 0.12", "O 153 (In3Ga) 3.31 0.41 -0.02", "Zn 69 (4 O) 3.36 0.20 0.01", "Ga 51 (4 O) 3.53 -0.29 -0.15", "O 81 (In3) 3.56 0.40 0.03", "In 12 (5 O) 3.76 0.31 0.03", "O 92 (In2Ga2, was In2Ga2Zn) 3.79 0.25 0.23", "In 31 (5 O) 3.90 0.15 0.04"]}, "initial-state_shifts_in_r²SCAN_of_the_cell's_98_O": {"mean_change_from_the_perfect_film_of_the_16_within_4_Å_eV": 0.05, "greatest_eV": {"here": 0.91, "at_the_same_sites_in_the_perfect_film": 0.82}, "number_over_+0.8_eV": {"here": 1, "at_the_same_sites_in_the_perfect_film": 1}}, "rough_addition_to_the_shifts_beside_the_defect_if_it_were_alone,_with_no_background_or_free_carriers,_as_a_point_charge_in_the_film's_calculated_static_permittivity_eV": -0.19, "mean_seconds_for_one_hole_on_16_vCPUs,_with_the_last_two_starting_from_r²SCAN's_orbitals": {"the start in PBEsol": 284, "r²SCAN": 452, "LAK": 667, "HSE06": 2758}, "run_times": ["r²SCAN ground state, with core levels and field gradients, in VASP, 2 runs (171 atoms): 772 to 981 s each on 16 vCPUs (AMD EPYC, Intel Xeon).", "single points with a core hole in r²SCAN, then LAK, then HSE06, in VASP, 4 runs (171 atoms): 3,218 to 5,007 s each on 16 vCPUs (AMD EPYC, Intel Xeon).", "LAK ground state, with core levels and field gradients, in VASP (171 atoms): 1,124 s on 16 vCPUs (AMD EPYC).", "HSE06 ground state, with core levels and field gradients, in VASP (171 atoms): 4,421 s on 16 vCPUs (AMD EPYC)."]}